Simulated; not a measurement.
{"formula": "Rb3LaCe2Se6", "space_group": "C2/m", "property": "band gap", "method": {"name": "HSE06, without phonons or spin–orbit coupling", "program": "dft", "known_error": "We have no test on such magnets, and in our tests on 44 magnetic insulators of 3d metals HSE06 missed the measured gap by 0.7 eV on average."}, "notes": ["Coordinates of k are in the reciprocal axes of the conventional cell.", "The remaining notes are on the crystal's structure and ground state.", "r²SCAN leaves the 4f electron of trivalent Ce at the Fermi level, which can make an insulator a metal. A partly filled 4f shell has several states in r²SCAN, and a calculation can end in one that is up to 0.1 eV per atom above the lowest.", "r²SCAN+rVV10 can choose the wrong magnetic order, or give one to a crystal that really has none."], "caution": "The crystal's structure or ground state is in some doubt; see the notes after the results.", "values": {"band_gap_eV": 3.02, "gap_type": "indirect", "valence_top_at": "Γ", "conduction_bottom_at": "zone-boundary point k = (0, 1, 0)", "least_direct_gap_eV": 3.24, "least_direct_gap_at": "zone-boundary point k = (0, 1, 0)"}, "structure": {"cell": {"a": 7.638, "b": 13.23, "c": 8.279, "beta": 107.91}, "sites": [["Rb", "2a", 0, 0, 0], ["Rb", "4g", 0, 0.3335, 0], ["La", "2d", 0, 0.5, 0.5], ["Ce", "4h", 0, 0.1668, 0.5], ["Se", "4i", 0.2319, 0, 0.7035], ["Se", "8j", 0.2359, 0.3321, 0.7035]], "relaxed_in": "r²SCAN+rVV10", "starting_structure": "a calculated one from the Alexandria database"}, "ground_state": {"method": "r²SCAN+rVV10", "program": "dft", "energy_above_hull_meV_per_atom": 0, "band_gap_eV": 1.06, "magnetic_order": "antiferromagnetic", "kind_of_order_is_decided_in_this_method": false}, "notes_on_the_results": {"notes": ["The remaining notes are on the crystal's structure and ground state.", "The magnetic order is undecided, since the lowest states are too close to rank with confidence.", "The gap depends on the order: in r²SCAN+rVV10 and on the same k-points, another state, with a net moment of 2.0 μB per formula unit, has a gap that is 0.11 eV narrower."]}, "run_times": {"this_property": ["HSE06 single point with band energies (12 atoms, 3×3×3 k-mesh, bands at 8 k-points, spin-polarised): 12 min on 16 vCPUs (Intel Xeon)."]}}